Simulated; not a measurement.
{"formula": "C11H16N4O5", "space_group": "P2_1", "property": "effective masses", "method": {"name": "r²SCAN+rVV10 without spin–orbit coupling or phonons, as the bare bands' conductivity masses, averaged over each edge's carriers at 300 K", "program": "The DFT code and BoltzTraP2 26.3.1"}, "notes": ["A carrier's mass is the harmonic mean over directions.", "The distance to the next band is the least at one k-point, among the states within 0.1 eV of the edge.", "Values are capped at 50 mₑ. A heavier mass is only rough, and the interpolation's noise can make it far too light.", "Coordinates of k are in the reciprocal axes of the conventional cell.", "The remaining notes are on the crystal's structure and ground state.", "In a crystal of molecules, the gap in r²SCAN+rVV10 was typically 35 to 45% narrower than by G₀W₀ in our tests."], "structure": {"cell": {"a": 4.863, "b": 15.245, "c": 8.584, "beta": 98.9}, "sites": [["C", "2a", -0.0019, 0, 0.3223], ["C", "2a", 0.0583, 0.7009, 0.4251], ["C", "2a", 0.0694, 0.5545, 0.8269], ["C", "2a", 0.1736, 0.3003, 0.4712], ["C", "2a", 0.2299, 0.0374, 0.4391], ["C", "2a", 0.2493, 0.361, 0.3493], ["C", "2a", 0.2693, 0.3131, 0.1936], ["C", "2a", 0.3005, 0.5127, 0.9433], ["C", "2a", 0.3195, 0.2815, 0.6171], ["C", "2a", 0.3906, 0.3763, 0.0853], ["C", "2a", 0.4144, 0.5759, 0.0791], ["H", "2a", 0.0063, 0.4285, 0.0273], ["H", "2a", 0.0601, 0.9331, 0.2952], ["H", "2a", 0.0627, 0.2911, 0.1394], ["H", "2a", 0.1148, 0.064, 0.116], ["H", "2a", 0.0985, 0.4141, 0.3241], ["H", "2a", 0.1369, 0.6196, 0.7955], ["H", "2a", 0.1852, 0.4928, 0.6196], ["H", "2a", 0.2124, 0.6529, 0.4049], ["H", "2a", 0.2393, 0.1871, 0.7857], ["H", "2a", 0.3945, 0.0342, 0.6576], ["H", "2a", 0.3685, 0.19, 0.292], ["H", "2a", 0.3529, 0.7509, 0.7072], ["H", "2a", 0.4514, 0.3905, 0.3923], ["H", "2a", 0.4755, 0.4975, 0.8817], ["H", "2a", 0.4763, 0.203, 0.121], ["H", "2a", 0.5145, 0.3059, 0.6787], ["O", "2a", 0.2313, 0.0082, 0.583], ["O", "2a", 0.357, 0.8783, 0.919], ["O", "2a", 0.3643, 0.5585, 0.2143], ["O", "2a", 0.4058, 0.0882, 0.4037], ["O", "2a", 0.4449, 0.1404, 0.9566], ["N", "2a", 0.0629, 0.7493, 0.5539], ["N", "2a", 0.1684, 0.2192, 0.6814], ["N", "2a", 0.2055, 0.4314, 0.0046], ["N", "2a", 0.4522, 0.2359, 0.2246]], "relaxed_in": "r²SCAN+rVV10", "starting_structure": "a measured one from the Crystallography Open Database"}, "values": {"electron_mass_mₑ": 6.7, "electron_masses_by_direction_mₑ": {"along a": 2.3, "along b": "over 50", "normal to the ab plane": "over 50"}, "electron_density_of_states_mass_mₑ": 8.9, "effective_density_of_conduction_states_at_300_K_per_cm3": 6.7e+20, "conduction_bottom_at": "zone-boundary point k = (0, 0, 0.5)", "distance_to_the_next_conduction_band_eV": 0.0, "hole_mass_mₑ": 4.1, "hole_masses_by_direction_mₑ": {"along a": 1.4, "along b": "over 50", "normal to the ab plane": "over 50"}, "hole_density_of_states_mass_mₑ": 8.6, "effective_density_of_valence_states_at_300_K_per_cm3": 6.3e+20, "valence_top_at": "zone-boundary point k = (0.5, 0, −0.5)", "distance_to_the_next_valence_band_eV": 0.0}, "ground_state": {"method": "r²SCAN+rVV10", "program": "dft", "energy_above_hull_meV_per_atom": 143, "magnetic_order": "none"}, "notes_on_the_results": {"notes": ["Electrons, whose edge lies at the zone-boundary point k = (0, 0, 0.5): 2.32 mₑ along a, 91 along b and 290 normal to the ab plane, with a harmonic mean of 6.74. Their density-of-states mass, with all bands and valleys, is 8.89 mₑ. At the edge's own wavevector, the next band lies 0.02 eV higher. Among the states within 0.1 eV of the edge, that vertical distance falls to zero.", "Holes, whose edge lies at the zone-boundary point k = (0.5, 0, −0.5): 1.38 mₑ along a, 360 along b and 470 normal to the ab plane, with a harmonic mean of 4.12. Their density-of-states mass, with all bands and valleys, is 8.58 mₑ. At the edge's own wavevector, the next band lies 0.01 eV lower. Among the states within 0.1 eV of the edge, that vertical distance falls to zero."], "on_the_method": {"known_error": "We have no test on crystals of molecules or on bands as narrow as its electrons' and holes', whose masses depend strongly on the functional, and whose real carriers often hop as small polarons."}}, "run_times": {"this_property": ["r²SCAN+rVV10 single point with band energies, 5 runs (72 atoms, 16 k-points): from 29 s (bands at 33 k-points) to 3.0 min (bands at 320 k-points) on 16 vCPUs, summing to 9.1 min.", "BoltzTraP2, band interpolation and Boltzmann transport (72 atoms, 6 bands, 425 irreducible k-points): 3 s on 4 vCPUs (Intel Xeon).", "Together these used 2.4 vCPU-hours."]}}